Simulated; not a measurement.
{"formula": "Sc5As2Se", "space_group": "Pnma", "property": "relaxed structure and formation energy", "method": {"name": "r²SCAN", "program": "dft", "known_error": "On compounds other than oxides and halides in our tests, it missed measured formation enthalpies by 0.06 eV per atom and volumes by 1.6% on average. Its competing phases and elements may have used any of our builds. Put on one zero, their energies agreed within 0.13 meV per atom in nine of ten, but about one magnetic run in fifty ended in another state."}, "notes": ["A learned potential took the relaxation's first steps, and DFT finished it. No distortion of lower symmetry was looked for, except any that an order of spins or orbitals brings, so the crystal may be unstable against one.", "The hull is built from a list of measured and predicted phases of these elements, in the same method. Most of those were relaxed by a learned potential and then loosely by DFT, which in a few left the potential's cell as it was.", "In our tests the cohesive energies of 22 transition metals missed by 0.4 eV per atom on average, and a compound carries its elements' errors in proportion.", "The states at the Fermi level are averaged over about 0.1 eV.", "A label such as Sc1 counts that element's sites, in the structure's order.", "The formation energy is relative to hcp Sc (ferromagnetic in r²SCAN, unlike the real metal; the moments lower that metal by about 40 meV per Sc atom), black As (not its usual form) and trigonal Se.", "Our list of phases has no other structure of this formula, so none was compared."], "structure": {"cell": {"a": 10.726, "b": 8.114, "c": 7.215}, "sites": [["Sc", "4c", 0.0025, 0.25, 0.0267], ["Sc", "4c", 0.2204, 0.25, 0.3414], ["Sc", "4c", 0.2936, 0.25, 0.85], ["Sc", "8d", 0.0704, 0.0542, 0.6914], ["As", "8d", 0.1729, 0.5078, 0.0664], ["Se", "4c", 0.4822, 0.25, 0.0852]], "relaxed_in": "r²SCAN", "before_relaxation": {"source": "a calculated one from the Alexandria database", "space_group": "Pnma", "cell": {"a": 10.733, "b": 8.159, "c": 7.228}, "sites": [["Sc", "4c", 0.0022, 0.25, 0.0274], ["Sc", "4c", 0.2217, 0.25, 0.3397], ["Sc", "4c", 0.2928, 0.25, 0.8509], ["Sc", "8d", 0.0701, 0.0533, 0.6922], ["As", "8d", 0.1728, 0.5081, 0.0676], ["Se", "4c", 0.4829, 0.25, 0.0842]]}}, "values": {"formation_energy_eV_per_atom": -1.267, "energy_above_hull_meV_per_atom": 32, "cohesive_energy_eV_per_atom": 4.82, "band_gap_eV": 0.0, "states_at_fermi_level_per_eV_per_atom": 0.65, "unenhanced_sommerfeld_coefficient_mJ_per_K2_per_mol_of_atoms": 1.52, "density_g_per_cm3": 4.8, "volume_Å3_per_atom": 19.62, "magnetic_order": "none", "dimensions_of_bonding": 3, "is_polar": false, "nearest_neighbours_Å": {"Sc–Se": 2.61, "Sc–As": 2.79}, "neighbours": {"Sc1": "4 As (2 at 2.79 and 2 at 2.80 Å), 1 Se at 2.81 Å and 8 Sc at 2.98 to 3.52 Å", "Sc2": "2 Se at 2.61 and 3.36 Å, 4 As (2 at 2.79 and 2 at 2.93 Å) and 7 Sc at 3.17 to 3.63 Å [ScSe₂As₄ octahedron, uneven bonds, angles 77 to 106°]", "Sc3": "1 Se at 2.64 Å, 4 As (2 at 2.86 and 2 at 2.91 Å) and 7 Sc at 3.09 to 3.63 Å", "Sc4": "2 Se at 2.65 and 2.72 Å, 3 As (1 at 2.92, 1 at 2.96 and 1 at 3.16 Å) and 8 Sc at 2.98 to 3.51 Å", "As": "9 Sc at 2.79 to 3.16 Å", "Se": "8 Sc (7 at 2.61 to 2.81 and 1 at 3.36 Å)"}, "lowest_mixture_of_other_formulas": [{"formula": "Sc2AsSe", "space_group": "P6_3/mmc", "share_of_atoms": 0.5, "formation_energy_eV_per_atom": -1.767, "structure_is_from": "Alexandria"}, {"formula": "Sc7As3", "space_group": "I4/mcm", "share_of_atoms": 0.417, "formation_energy_eV_per_atom": -0.996, "structure_is_from": "the Materials Project"}, {"formula": "Sc", "share_of_atoms": 0.083}], "energy_above_that_mixture_meV_per_atom": 32}, "notes_on_the_results": {"notes": ["Through its 3 to 4 As and 1 to 2 Se, each Sc shares faces with 1 to 5 Sc, edges with 6 to 11 Sc, and corners with 14 to 17 Sc (Sc–Se/As–Sc 71 to 152°).", "No lower state came from starting with parallel or opposed spins. The first, coarse run had moments, which died in the relaxation."]}, "run_times": {"relaxation_and_ground_state": ["The learned potential PET-MAD, first guess at the structure, which DFT may not use (32 atoms): 12 s on 4 vCPUs (Intel Xeon).", "r²SCAN single point, 2 runs (32 atoms): 43 s (24 k-points, spin-polarised) and 55 s (144 k-points) on 4 vCPUs (Intel Xeon 6975P-C).", "r²SCAN single point, 14 runs (light settings): from 13 s (32 atoms, 72 k-points) to 4.2 min (64 atoms, 48 k-points, spin-polarised) on 16 vCPUs (AMD EPYC), summing to 12 min.", "r²SCAN relaxation (32 atoms, 72 k-points, spin-polarised, 7 steps): 7 s on one H100 GPU.", "r²SCAN relaxation (32 atoms, 72 k-points, spin-polarised, 6 steps): 56 s on 16 vCPUs (AMD EPYC).", "r²SCAN single point with band energies (32 atoms, 72 k-points, bands at 102 k-points): 31 s on 16 vCPUs (AMD EPYC).", "Together these used 3.6 vCPU-hours and 7 s of an H100."]}}